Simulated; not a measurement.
{"formula": "Rb2KZnBr5", "space_group": "I4/mcm", "property": "band gap", "method": {"name": "HSE06, without phonons or spin–orbit coupling, but for the values that name the coupling", "program": "dft"}, "notes": ["Coordinates of k are in the reciprocal axes of the conventional cell."], "values": {"band_gap_eV": 4.8, "gap_type": "indirect", "valence_top_at": "zone-boundary point k = (0, 0, 1)", "conduction_bottom_at": "Γ", "least_direct_gap_eV": 4.92, "least_direct_gap_at": "Γ", "band_gap_with_spin_orbit_eV": 4.74}, "structure": {"cell": {"a": 8.993, "c": 14.765}, "sites": [["Rb", "8h", 0.1548, 0.6548, 0], ["K", "4a", 0, 0, 0.25], ["Zn", "4b", 0, 0.5, 0.25], ["Br", "4c", 0, 0, 0], ["Br", "16l", 0.1508, 0.6508, 0.3471]], "relaxed_in": "r²SCAN+rVV10", "starting_structure": "a calculated one from the Alexandria database"}, "ground_state": {"method": "r²SCAN+rVV10", "program": "dft", "energy_above_hull_meV_per_atom": 18, "band_gap_eV": 4.15, "magnetic_order": "none"}, "notes_on_the_results": {"notes": ["The gap with spin–orbit coupling is HSE06's, less the 0.06 eV that the coupling takes from the gap in r²SCAN on this structure."], "on_the_method": {"known_error": "In our tests on ten ionic halides to which it gave 4 to 6 eV, HSE06 was 1.1 to 2.6 eV narrower than the measured band gap."}}, "run_times": {"this_property": ["HSE06 single point with band energies (18 atoms, 16 k-points, bands at 2 k-points): 19 s on 16 vCPUs (Intel Xeon).", "r²SCAN single point, 2 runs (18 atoms): 7 s (16 k-points) and 15 s (75 k-points) on 4 vCPUs (Intel Xeon).", "r²SCAN single point with band energies (18 atoms, 16 k-points, bands at 37 k-points): 12 s on 16 vCPUs (Intel Xeon).", "r²SCAN single point with band energies, 2 runs (18 atoms, 16 k-points): 16 s (bands at 12 k-points) and 20 s (bands at 6 k-points) on 4 vCPUs (Intel Xeon).", "r²SCAN+SOC single point with band energies (18 atoms, 16 k-points, with a search for the band edges over many further k-points): 30 s on 16 vCPUs (Intel Xeon).", "Together these used 20 vCPU-minutes.", "Of these, the runs added for a study of the band edges with spin–orbit coupling (methods run: r²SCAN, r²SCAN+SOC) used 15 vCPU-minutes.", "A calculation may also rest on runs that weren't added for it."]}}